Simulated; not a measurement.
{"conductor": "RuAl (CsCl type)", "boundary": "Σ33 (714)[11-2] symmetric tilt boundary", "disorientation_deg": 33.6, "series": ["The resistance of grain boundaries in RuAl (CsCl type): symmetric tilt about [11-2]", "The resistance of the Σ33 (714)[11-2] symmetric tilt boundary in cubic conductors"], "method": "Landauer transmission at zero bias between two semi-infinite perfect crystals, from plane-wave PAW DFT in our DFT code, in r²SCAN, PBEsol and LDA, all on one structure. The junction's potential comes from a slab of 262 atoms, with about 15 Å or more of each crystal, k-points that span 57 Å or more, Fermi–Dirac occupations at 300 K and no search for lower electronic states. Each crystal's potential comes from a bulk run of its own. The plane waves fade out smoothly around 450 eV in r²SCAN, 360 eV in PBEsol and 450 eV in LDA. The conductance per area, G, is averaged over the electrons' energies at 300 K, with the atoms at rest, and is summed over 320 inequivalent k-points in r²SCAN, which the program refined. With G₁ and G₂ the perfect crystals' ballistic conductances, the specific resistance is 1/G − (1/G₁ + 1/G₂)/2, a formula that takes the arriving electrons' directions to be randomised. G is both spins' sum, as if they mixed freely in the crystals. 1 fΩ m² is 10⁻¹⁵ Ω m². In r²SCAN, PBEsol and LDA we left out the program's second self-consistent run, at 300 K and on refined k-points.", "structure_found_by": "The clean boundary is flat, ordered and at 0 K. 486 trials on interatomic potentials, ranked by the learned potential PET-MAD, proposed its forms, at the crystal's own composition. r²SCAN relaxed the best in a periodic bicrystal, whose boundaries are about 12 Å apart, and this is the lowest that ended soundly, or the simplest that ties with it. It was then set between two perfect crystals at r²SCAN's lattice, which were held at the offset of that bicrystal's grains, and r²SCAN relaxed the 18 Å between them again, in a slab with about 7 Å or more of each.", "tests": "On 15 ordered grain boundaries in 11 conductors, 25 Å of each crystal in the slab changed the resistance by at most 0.5%. Relaxing a region about 10 Å thicker around each of those boundaries changed its resistance by at most 2%. As a second code, SIESTA with TBtrans repeated 200 of our smaller ordered boundaries in PBEsol, on the same structures and by the same formula. Of those, 95 had a guest, and 183 were drawn at random. It gave no result on 2 more. Our DFT code's whole resistance differed from SIESTA's by a median 1.3%, and by at most 20%.", "lab_check": "We found no usable measurement of the resistance of a boundary or fault in such a compound. On elemental metals' clean boundaries this method missed its lab check, as in earlier studies, since real polycrystals resisted up to several times as much.", "doubts": ["Some of these results are doubtful; see the notes after them."], "results": {"r²SCAN": {"specific_resistance_fOhm_m2": 1.18, "conductance_per_fOhm_m2": 0.5199, "perfect_crystal's_ballistic_conductance_per_fOhm_m2": 1.35, "percent_of_channels_reflected": 61.4, "specific_resistance_by_spin_fOhm_m2": {"up": 2.52, "down": 2.22}, "program's_estimate_of_the_k_sum's_error_in_the_conductance_percent": 0.9}, "PBEsol": {"specific_resistance_fOhm_m2": 1.03, "conductance_per_fOhm_m2": 0.5663, "perfect_crystal's_ballistic_conductance_per_fOhm_m2": 1.35, "percent_of_channels_reflected": 58.1, "specific_resistance_by_spin_fOhm_m2": {"up": 2.05, "down": 2.05}, "program's_estimate_of_the_k_sum's_error_in_the_conductance_percent": 0.9}, "LDA": {"specific_resistance_fOhm_m2": 1.02, "conductance_per_fOhm_m2": 0.5692, "perfect_crystal's_ballistic_conductance_per_fOhm_m2": 1.35, "percent_of_channels_reflected": 57.9, "specific_resistance_by_spin_fOhm_m2": {"up": 2.04, "down": 2.04}, "program's_estimate_of_the_k_sum's_error_in_the_conductance_percent": 0.9}}, "range_across_methods_as_percent_of_their_mean": 15.3, "resistivity_that_one_such_boundary_across_a_line_every_10_nm_would_add_uOhm_cm": {"r²SCAN": 11.8, "PBEsol": 10.3, "LDA": 10.2}, "copper_calculated_likewise": {"boundary": "Σ5 (210)[001] symmetric tilt boundary", "specific_resistance_fOhm_m2": {"r²SCAN": 0.142, "PBEsol": 0.14, "LAK": 0.146}, "this_boundary's_over_that": {"r²SCAN": 8.3, "PBEsol": 7.4}}, "the_boundary": {"about": "In r²SCAN, for the clean boundary in the periodic bicrystal. A bond joins unlike atoms within 3.23 Å. An atom is disturbed if its neighbours lie, as a root mean square, over a tenth of the shortest bond from their places in either grain.", "lattice_constants_A": [2.983, 2.983, 2.983], "energy_J_m2": 1.769, "excess_volume_A3_per_A2": 0.32, "repeat's_area_A2": 72.3, "the_boundary's_plane_is": "no mirror or glide plane", "disturbed_atoms_per_nm2": 40.1, "net_bonds_missing_per_nm2": 12.4, "shortest_distances_A": {"bicrystal": {"Al–Al": 2.54, "Al–Ru": 2.36, "Ru–Ru": 2.39}, "bulk": {"Al–Al": 2.98, "Al–Ru": 2.58, "Ru–Ru": 2.98}}}, "its_electrons": {"method": "r²SCAN", "percent_reflected_at_0.15_eV_below_the_Fermi_level_at_it_and_0.15_eV_above": [60, 61, 62], "least_and_most_moment_muB": {"Al": [0.0, 0.0], "Ru": [-0.02, 0.75]}}, "structure": {"repeat_in_the_plane_A": [[7.3069, 0.0, 0.0], [0.0, 9.8936, 0.0]], "lower_crystal": {"fills_the_heights_below_A": 3.207, "vectors_A": [[7.3069, 0.0, 0.0], [0.0, 9.8936, 0.0], [1.2178, 2.6983, 0.3672]], "atoms_A": [["Ru", 0.084, 3.601, 4.125], ["Al", 0.084, 4.95, 6.328]]}, "atoms_between_A": [["Al", 4.95, 3.148, 3.393], ["Ru", 4.951, 8.102, 3.388], ["Al", 6.17, 5.849, 3.761], ["Ru", 6.167, 0.903, 3.759], ["Al", 0.082, 8.55, 4.131], ["Ru", 0.078, 3.591, 4.115], ["Al", 1.299, 1.35, 4.503], ["Ru", 1.301, 6.297, 4.487], ["Al", 2.512, 4.035, 4.847], ["Ru", 2.521, 8.999, 4.856], ["Al", 3.736, 6.754, 5.23], ["Ru", 3.737, 1.805, 5.24], ["Al", 4.95, 9.454, 5.607], ["Ru", 4.944, 4.497, 5.592], ["Al", 6.178, 2.258, 5.973], ["Ru", 6.166, 7.199, 5.968], ["Al", 0.066, 4.914, 6.291], ["Ru", 0.069, 0.0, 6.336], ["Al", 1.298, 7.661, 6.682], ["Ru", 1.313, 2.696, 6.711], ["Ru", 2.506, 5.374, 7.026], ["Al", 2.513, 0.445, 7.057], ["Ru", 3.727, 8.107, 7.441], ["Al", 3.751, 3.184, 7.465], ["Al", 4.91, 5.866, 7.798], ["Ru", 4.952, 0.928, 7.829], ["Al", 6.115, 8.536, 8.186], ["Ru", 6.169, 3.609, 8.195], ["Ru", 0.029, 6.263, 8.45], ["Al", 0.057, 1.353, 8.54], ["Ru", 1.269, 9.018, 8.907], ["Al", 1.29, 4.073, 8.915], ["Al", 2.431, 6.719, 9.103], ["Ru", 2.511, 1.825, 9.263], ["Al", 3.735, 9.548, 9.588], ["Ru", 3.755, 4.589, 9.684], ["Al", 4.908, 2.299, 10.083], ["Ru", 4.687, 7.247, 10.253], ["Al", 6.14, 4.977, 10.365], ["Ru", 6.146, 9.865, 10.438], ["Al", 0.019, 7.524, 10.498], ["Ru", 0.038, 2.669, 10.761], ["Al", 1.391, 0.512, 11.047], ["Ru", 1.403, 5.509, 11.112], ["Al", 2.548, 3.195, 11.268], ["Ru", 2.587, 8.068, 11.31], ["Ru", 0.017, 8.896, 12.526], ["Ru", 6.18, 6.43, 12.529], ["Al", 6.008, 1.384, 12.54], ["Ru", 4.835, 3.641, 12.553], ["Al", -0.009, 4.211, 12.558], ["Al", 3.651, 5.843, 12.716], ["Ru", 3.443, 0.979, 12.629], ["Al", 4.718, 8.58, 12.751], ["Ru", 2.213, 7.921, 13.667], ["Al", 2.406, 3.205, 13.805], ["Ru", 1.303, 5.591, 14.049], ["Al", 1.249, 0.524, 14.056], ["Ru", 7.232, 2.691, 14.365], ["Al", 7.102, 7.577, 14.617], ["Ru", 5.992, 0.009, 14.644], ["Al", 5.997, 4.979, 14.711], ["Al", 4.765, 2.281, 14.957], ["Ru", 4.676, 7.181, 14.999], ["Al", 3.568, 9.443, 15.376], ["Ru", 3.611, 4.551, 15.416], ["Ru", 2.396, 1.793, 15.812], ["Al", 2.361, 6.747, 16.014], ["Ru", 1.144, 9.008, 16.192], ["Al", 1.166, 4.057, 16.2], ["Al", 7.232, 1.337, 16.561], ["Ru", 7.216, 6.253, 16.636], ["Ru", 6.022, 3.588, 16.886], ["Al", 5.985, 8.533, 16.906], ["Ru", 4.795, 0.895, 17.221], ["Al", 4.784, 5.852, 17.302], ["Al", 3.607, 3.155, 17.633], ["Ru", 3.595, 8.119, 17.669], ["Al", 2.369, 0.445, 18.03], ["Ru", 2.367, 5.363, 18.071], ["Ru", 1.162, 2.686, 18.383], ["Al", 1.153, 7.647, 18.409], ["Al", 7.222, 4.903, 18.788], ["Ru", 7.232, -0.013, 18.755], ["Al", 6.018, 2.238, 19.099], ["Ru", 6.017, 7.19, 19.132], ["Al", 4.806, 9.456, 19.486], ["Ru", 4.791, 4.484, 19.497], ["Al", 3.583, 6.746, 19.864], ["Ru", 3.583, 1.795, 19.855], ["Al", 2.353, 4.026, 20.249], ["Ru", 2.363, 8.993, 20.236], ["Al", 1.138, 1.344, 20.588], ["Ru", 1.14, 6.29, 20.601], ["Al", 7.227, 8.544, 20.965], ["Ru", 7.22, 3.582, 20.973], ["Al", 6.008, 5.837, 21.334], ["Ru", 6.003, 0.9, 21.332]], "upper_crystal": {"fills_the_heights_above_A": 21.517, "vectors_A": [[-7.3069, 0.0, 0.0], [0.0, -9.8936, 0.0], [-1.2178, -2.6983, 0.3672]], "atoms_A": [["Ru", 7.223, 6.292, 16.56], ["Al", 7.223, 4.943, 18.764]]}}, "notes_on_the_results": {"doubts": ["In PBEsol and LDA: the program warned of lost moment."]}, "run_times": ["r²SCAN relaxation between two leads, in our DFT code (174 atoms): 3,275 s on 32 vCPUs (Intel Xeon).", "r²SCAN transmission in our DFT code (262 atoms): 901 s on one H100.", "PBEsol transmission in our DFT code (262 atoms): 706 s on one H100.", "LDA transmission in our DFT code (262 atoms): 764 s on one H100."]}